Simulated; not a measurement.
{"formula": "Rb2ZnU3S8", "space_group": "R3m", "property": "refractive index and optical absorption", "method": {"name": "r²SCAN+rVV10 by independent particles, moved to HSE06's gap, without excitons, local fields, phonons or spin–orbit coupling", "program": "dft", "known_error": "We have no test on magnets, and in our tests on 54 other crystals with direct gaps over 1.2 eV, it missed the refractive index measured below the gap by 3% on average."}, "notes": ["Spin–orbit coupling, which is left out, splits a partly filled f shell, and may change the gap and this spectrum markedly.", "The onsets share the error of HSE06's gap. We have no test on such magnets, and in our tests on four magnetic dioxides of actinides HSE06 missed the measured gap by 0.3 eV on average.", "Coordinates of k are in the reciprocal axes of the conventional cell.", "The remaining notes are on the crystal's structure and ground state.", "A partly filled 5f shell has several states in r²SCAN, and a calculation can end in one that is up to 0.1 eV per atom above the lowest, with another gap and another ranking of the magnetic orders.", "The ground state's moments on uranium are the spins alone, without the orbital moments that spin–orbit coupling brings. The real moments on uranium, and their order, may be quite different, or they may vanish.", "r²SCAN puts the filled 5f levels of uranium too high and the empty ones too low, so the real gap may be much wider than r²SCAN's.", "With spin–orbit coupling a gap in r²SCAN+rVV10 is usually too narrow, so it needn't be nearer the real one than the gap without.", "r²SCAN+rVV10 can choose the wrong magnetic order, or give one to a crystal that really has none."], "caution": "Some of these results are doubtful; see the notes after them.", "values": {"refractive_index_at_long_wavelengths": 2.26, "electronic_permittivity": 5.13, "refractive_index_at_589_nm": 2.75, "refractive_index_at_589_nm_by_polarisation": {"across c": 3.07, "along c": 1.96}, "birefringence_at_long_wavelengths": 0.512, "birefringence_at_589_nm": 1.109, "abbe_number": null, "onset_of_direct_absorption_at_1_per_μm_eV": 2.34, "onset_above_band_gap_eV": 0.07, "onset_of_direct_absorption_at_10_per_μm_eV": 2.43, "direct_absorption_at_589_nm_per_μm": 0, "efficiency_of_an_ideal_solar_cell_0.5_μm_thick_by_direct_absorption_percent": 15.4}, "structure": {"cell": {"a": 8.006, "c": 24.047}, "sites": [["Rb", "3a", 0, 0, 0], ["Rb", "3a", 0, 0, 0.3562], ["Zn", "3a", 0, 0, 0.5506], ["U", "9b", 0.168, 0.832, 0.8311], ["S", "3a", 0, 0, 0.2241], ["S", "3a", 0, 0, 0.7736], ["S", "9b", 0.1552, 0.8448, 0.1058], ["S", "9b", 0.1656, 0.8344, 0.5614]], "relaxed_in": "r²SCAN+rVV10", "starting_structure": "a calculated one from the Alexandria database"}, "ground_state": {"method": "r²SCAN+rVV10", "program": "dft", "energy_above_hull_meV_per_atom": 93, "magnetic_order": "ferromagnetic", "kind_of_order_is_decided_in_this_method": false}, "notes_on_the_results": {"notes": ["Every transition is moved up by 1.89 eV, which makes the least direct gap 2.28 eV, as in HSE06. That is also its band gap.", "The transition across r²SCAN+rVV10's least direct gap, at a point near k = (0.34, 0.34, 0), is forbidden or nearly so: its Kane energy 2|p|²/m is under 0.01 eV. No transition at that point up to 3.0 eV higher has a mean Kane energy of 1 eV.", "Some polarisation reaches 1 per μm at 2.33 eV, and at 3.13 eV all of them do, a spread of 0.80 eV. By axis, it is first reached at 2.33 eV across c and 3.13 eV along c.", "Up to 9 eV, the mean ε₂, smoothed by 0.1 eV, has peaks of 11 at 2.5 eV and 5.2 at 6.5 eV.", "The mean index doesn't rise from 656 nm to 486, where it is 2.56 and 2.51, so it has no Abbe number.", "Sunlight (AM1.5G) offers 9.3 mA/cm² above the band gap of 2.28 eV, of which a film 500 nm thick on a mirror, with no reflection at its front, absorbs 8.5. With only the radiative loss of a perfect absorber with that gap, a film's efficiency would be 15.4%. That is as uncertain as the absorption near the edge.", "The shift exceeds the gap that it corrects, so the strength of the absorption near the edge is uncertain. Where that absorption is strong, the index is uncertain too, even at long wavelengths. In a magnet one shift for all transitions is crude, and those within an ion's own shell, which colour many such crystals, are missing. With uranium, spin–orbit coupling could lower the edge by anything from almost nothing to about 1.2 eV, and no value from this spectrum is corrected for that. If p, d or f levels of uranium form a band edge, spin–orbit coupling mixes them, which can brighten a weak or forbidden transition, though not one that parity forbids, and can shrink the spread between polarisations. r²SCAN+rVV10 misplaces the f levels of uranium, so the transitions from or to them are unreliable.", "The remaining notes are on the crystal's structure and ground state.", "The magnetic order is undecided, since the lowest states are too close to rank with confidence."]}, "run_times": {"this_property": ["HSE06 single point with band energies, 2 runs (14 atoms, 16 k-points, bands at 3 k-points, spin-polarised): 14 to 24 min each on 16 vCPUs (Intel Xeon).", "PBEsol+U single point, 2 runs (14 atoms, 2×2×2 k-mesh, spin-polarised): 34 s to 3.4 min each on 4 vCPUs (Intel Xeon).", "PBEsol+U search for the lowest filling of the orbitals (14 atoms, 2×2×2 k-mesh, spin-polarised, light settings): 6.0 min on 4 vCPUs (Intel Xeon).", "r²SCAN+rVV10 single point with independent-particle optics, 2 runs (14 atoms, 98 k-points, spin-polarised): 3.2 min (1 k-point for the optics, 55 empty bands) and 8.2 min (114 empty bands, k·p interpolation between the k-points) on 16 vCPUs (Intel Xeon).", "Together these used 14 vCPU-hours."]}}